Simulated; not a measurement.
{"formula": "Na6CdCl8", "space_group": "Fm-3m", "property": "lattice thermal conductivity", "of": {"temperature_K": 600}, "method": {"name": "the phonons' Boltzmann equation with three-phonon, four-phonon and isotope scattering, and wave-like tunnelling between branches, on forces from r²SCAN", "program": "The DFT code, phono3py 4.13 and FourPhonon 1.3, with our own scripts for the force constants", "known_error": "In our tests near 300 K, some in PBEsol, crystals that were too anharmonic for this method or had imaginary modes came out at 0.3 to 4 times the measured value."}, "notes": ["The crystal is taken as perfectly ordered, and any mixing of its elements on one kind of site, as in a solid solution, would usually lower the conductivity, and greatly if their masses differ widely.", "An element's sites are numbered in the order in which the structure lists them.", "Wavevectors q are in the reciprocal axes of the conventional cell.", "The remaining notes are on the crystal's structure and ground state.", "The gap of a halide in r²SCAN is typically 25 to 35% too narrow, by our tests."], "caution": "Some of these results are doubtful; see the notes after them.", "values": {"conductivity_W_per_m_K": null}, "structure": {"cell": {"a": 11.217}, "sites": [["Na", "24d", 0, 0.25, 0.25], ["Cd", "4a", 0, 0, 0], ["Cl", "8c", 0.25, 0.25, 0.25], ["Cl", "24e", 0.2361, 0, 0]], "relaxed_in": "r²SCAN", "starting_structure": "a calculated one from the Materials Project"}, "ground_state": {"method": "r²SCAN", "program": "dft", "energy_above_hull_meV_per_atom": 0, "magnetic_order": "none"}, "notes_on_the_results": {"notes": ["The conductivity isn't settled, since in displacements as large as thermal motion's at 600 K the cubic forces are 43.8% of the harmonic ones, and we trust force constants of the lattice at rest only up to 30%. The fitted force constants give no imaginary phonon.", "Its phonons' widths are on average 12.8% of their frequencies, where we trust this perturbation theory only up to 8%. Without four-phonon scattering, whose calculated rates are unsure once they are so high, the mean width would be 5.8%. The solution itself came to 0.88 W/(m K), as a mean over directions. That and the figures below may be far off, and count as no values. In our tests, crystals that were too anharmonic mostly came out at 0.4 to 0.9 times their measured conductivities, but CuI at 4 times. The force constants were fitted to the forces in 42 randomly displaced supercells, with Born charges found by perturbation theory with r²SCAN.", "The heat capacity is 1.74 MJ/(m³ K). In displacements as large as classical thermal motion's, the cubic forces are 44% of the harmonic ones. The strongest bonds set that figure, which says little of a loosely held atom. Over all the modes, most of which carry little heat, the phonons' widths are on average 12.8% of their frequencies, and would be 5.8% without four-phonon scattering. Four-phonon collisions make 22% of the scattering of those that carry the heat.", "Half of the heat is carried by phonons below 42 cm⁻¹, and nine tenths below 135, in a spectrum that reaches 253. Half is carried by free paths of over 4.0 nm, in modes that hold 1.4% of the heat capacity. Half is carried by phonons that are faster than 2.0 km/s, and half by those that live longer than 1.9 ps. These medians follow whichever modes still carry the heat, so more scattering can raise them.", "By frequency, in steps of 20 cm⁻¹ from zero, the shares of the heat are 12, 32, 18, 8, 8, 9, 3, 4 and 2%, with 3% above 180. By branch, counted from the lowest at each wavevector, the first 6 carry 27, 18, 18, 3, 4 and 2%, and the other 39 together 28%.", "These are the 8 modes with the largest shares of the heat on this mesh of 729 wavevectors, each with its number of equivalent wavevectors, its frequency, speed and lifetime, and their joint share: branch 3 at q = (1/9, 1/9, 1/9), ×8, 22 cm⁻¹, 3.8 km/s, 11 ps, 7.3%; branch 2 at q = (2/9, 0, 0), ×6, 14 cm⁻¹, 2.1 km/s, 34 ps, 4.9%; branch 1 at q = (2/9, 0, 0), ×6, 14 cm⁻¹, 2.1 km/s, 34 ps, 4.9%; branch 1 at q = (2/9, 2/9, 0), ×12, 20 cm⁻¹, 2.1 km/s, 18 ps, 4.6%; branch 1 at q = (4/9, 2/9, 0), ×24, 31 cm⁻¹, 2.0 km/s, 8.0 ps, 2.9%; branch 1 at q = (1/3, 1/9, 1/9), ×24, 24 cm⁻¹, 2.1 km/s, 4.7 ps, 2.1%; branch 3 at q = (2/9, 2/9, 0), ×12, 36 cm⁻¹, 3.4 km/s, 3.0 ps, 1.9%; branch 2 at q = (1/3, 1/9, 1/9), ×24, 26 cm⁻¹, 2.3 km/s, 3.5 ps, 1.9%. The modes nearest Γ also stand for the longer waves that the mesh misses, so their shares, and those of the lowest frequencies, depend on the mesh. The four-phonon rates are sampled at random, so the lifetime and share of a mode that is scattered mostly that way can be far off.", "It would be 24% higher without four-phonon scattering, the same with one isotope of each element, and the same by relaxation times. Tunnelling between modes gives 43% of it, or 0.38 W/(m K), which is left out of the shares of the heat above. Our own correction for the longest sound waves, which phono3py's mesh samples poorly, gives 6% of the conductivity. In grains of 100 nm, whose walls scatter every phonon, it is 0.82 W/(m K), or 93% as much. That includes 0.38 W/(m K) of tunnelling, which was calculated again with the walls' scattering added to the modes' widths. Of the heat in those grains, tunnelling aside, half is carried below 49 cm⁻¹ and nine tenths below 143, and the lowest three branches carry 58%. Tunnelling isn't calculated again for the mean values without four-phonon scattering and with one isotope of each element, but is held at 0.38 W/(m K).", "By the fitted force constants, the lowest optical mode at Γ is 72 cm⁻¹, with 46% of its kinetic energy on Cd, 32% on Cl (19% on Cl1 and 13% on Cl2) and 22% on Na; and the lowest mode of the waves that double the cell, at L, is 47 cm⁻¹, moving the atoms mostly across the wavevector, with 52% of its kinetic energy on Cd and 40% on Cl (37% on Cl2). A mode can be low because its atoms are heavy, so these shares needn't show which atom is held most loosely.", "At 600 K its phonons are strongly damped. Heat then also shifts their frequencies, which is left out, and can change the value by a third or more.", "A separate calculation of its harmonic spectrum, by frozen waves, found no imaginary mode at its own wavevectors."]}, "run_times": {"this_property": ["Drawing of randomly displaced supercells: 1 s on 4 vCPUs (AMD EPYC).", "r²SCAN single point, 26 runs: from 6 s (75 atoms, 2 k-points) to 21 s (75 atoms, 2×2×2 k-mesh) on 16 vCPUs (AMD EPYC), summing to 4.2 min.", "r²SCAN single point, 20 runs: from 16 s (60 atoms, 2 k-points) to 23 s (45 atoms, 4 k-points) on 4 vCPUs (AMD EPYC), summing to 6.0 min.", "r²SCAN DFPT permittivity and Born charges with their ground state (15 atoms, 3×3×3 k-mesh, further k-points of its own for the field's response): 25 s on 4 vCPUs (AMD EPYC).", "phono3py and FourPhonon, phonon Boltzmann transport with three-phonon scattering and randomly sampled four-phonon processes, after a fit of force constants to given forces (15 atoms, 729 three-phonon q-points): 3.4 min on 16 vCPUs (AMD EPYC).", "Together these used 2.4 vCPU-hours."]}}